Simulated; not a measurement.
{"formula": "TiSnO4", "space_group": "Cmmm", "property": "electric field gradients and quadrupole couplings", "method": {"name": "r²SCAN", "program": "dft", "known_error": "In our tests on 74 crystals, 83 quadrupole couplings of various elements lay typically 10% from the measured ones, and within 25% four times in five, though small ones can be far off."}, "notes": ["The gradients are for atoms at rest. Vzz is the tensor's principal value of largest size. A coupling is the size of eQVzz/h, for the isotope's tabulated quadrupole moment Q (Stone, IAEA, INDC(NDS)-0833, 2021). A site's number counts its element's sites in the structure's order.", "Spin–orbit coupling is left out, which can move the gradients at and beside Sn. In our tests it moved some heavy elements' by next to nothing, and Bi's in Bi₂Se₃ by over half.", "The remaining notes are on the crystal's structure and ground state.", "The gap in r²SCAN is typically 20 to 30% too narrow, by our tests."], "caution": "Some of these results are doubtful; see the notes after them.", "values": {"sites": {"Ti": {"Vzz_1e21_V_per_m2": 2.92, "asymmetry": 0.25, "Vzz_axis": "along b", "isotope": "49Ti", "quadrupole_coupling_size_MHz": 17.4, "highest_NQR_line_MHz": 3.71}, "Sn": {"Vzz_1e21_V_per_m2": -5.36, "asymmetry": 0.45}, "O1": {"Vzz_1e21_V_per_m2": -7.92, "asymmetry": 0.14, "isotope": "17O", "quadrupole_coupling_size_MHz": 4.9, "highest_NQR_line_MHz": 1.46}, "O2": {"Vzz_1e21_V_per_m2": 5.26, "asymmetry": 0.96, "isotope": "17O", "quadrupole_coupling_size_MHz": 3.26, "highest_NQR_line_MHz": 0.867}}}, "structure": {"cell": {"a": 6.619, "b": 6.643, "c": 3.071}, "sites": [["Ti", "2a", 0, 0, 0], ["Sn", "2c", 0.5, 0, 0.5], ["O", "4g", 0.2969, 0, 0], ["O", "4j", 0, 0.1871, 0.5]], "relaxed_in": "r²SCAN", "starting_structure": "a calculated one from the Materials Project"}, "ground_state": {"method": "r²SCAN", "program": "dft", "energy_above_hull_meV_per_atom": 25, "magnetic_order": "none"}, "notes_on_the_results": {"notes": ["Where the asymmetry is near 1, Vzz's sign and axis say little."]}, "run_times": {"this_property": ["r²SCAN single point with electric field gradients (6 atoms, 512 k-points): 5 s on 4 vCPUs (AMD EPYC)."]}}